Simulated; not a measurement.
{"formula": "Cs8AuI3Br4", "space_group": "R-3m", "property": "Mössbauer parameters", "of": {"nucleus": "197Au"}, "method": {"name": "r²SCAN+rVV10", "program": "dft", "known_error": "Those of linear gold(I) were 11 to 38% too small, and those of square-planar gold(III) up to 1.9 mm/s off, most of all where the measured one is near zero."}, "notes": ["Spin–orbit coupling is left out, which can move the gradients at and beside Au and I. In our tests it moved some heavy elements' by next to nothing, and Bi's in Bi₂Se₃ by over half.", "The line was fitted to shifts from −1.47 to +2.45 mm/s, so one outside that range may be further off.", "The remaining notes are on the crystal's structure and ground state.", "In our tests on compounds of Rh, Ir, Pd, Pt or Au with oxygen or a halogen, the gap in r²SCAN+rVV10 was typically 30 to 50% narrower than HSE06's, which may itself be too wide."], "values": {"sites": {"Au": {"isomer_shift_mm_per_s": null, "quadrupole_splitting_mm_per_s": 0.14, "Vzz_1e21_V_per_m2": 1.33, "asymmetry": 0, "Vzz_axis": "along c"}}}, "structure": {"cell": {"a": 10.441, "c": 25.637}, "sites": [["Cs", "6c", 0, 0, 0.2438], ["Cs", "18h", 0.1628, 0.8372, 0.0873], ["Au", "3a", 0, 0, 0], ["I", "9e", 0.5, 0, 0], ["Br", "3b", 0, 0, 0.5], ["Br", "9d", 0.5, 0, 0.5]], "relaxed_in": "r²SCAN+rVV10", "starting_structure": "a calculated one from the Alexandria database"}, "ground_state": {"method": "r²SCAN+rVV10", "program": "dft", "energy_above_hull_meV_per_atom": 56, "magnetic_order": "none"}, "notes_on_the_results": {"notes": ["The parameters are for atoms at rest. Velocities are for the γ ray of 77.3 keV. The splitting has the sign of eQVzz, for the ground level's tabulated quadrupole moment Q of +547 mb (Stone, IAEA, INDC(NDS)-0833, 2021).", "At Au the isomer shift comes out as +8.27 mm/s.", "By Löwdin's projections in the DFT code, Au's d orbitals hold 9.85 electrons, and dxy + dx²−y² − (dxz + dyz)/2 − dz² is 0.00, with z along the axis of Vzz. These counts move charge from anions to cations, so they compare only between sites with like neighbours, and to about 0.03 electron. A positive imbalance makes Vzz more positive, but uneven p orbitals, which aren't counted, often outweigh it.", "The isomer shift is against a source in Pt, from the density at the nucleus by a straight line that is fitted to the measured shifts of 12 sites. It misses those by nearly a fifth of their range, so the shift isn't given as a value."]}, "run_times": {"this_property": ["r²SCAN+rVV10 single point with electric field gradients (16 atoms, 4×4×4 k-mesh): 58 s on 4 vCPUs (Intel Xeon).", "r²SCAN+rVV10 single point (16 atoms, 4×4×4 k-mesh): 17 s on 16 vCPUs (Intel Xeon).", "Together these used 8.4 vCPU-minutes."]}}